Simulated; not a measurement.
{"formula": "Mg2ZrO4", "space_group": "C2/m", "property": "lattice thermal conductivity", "of": {"temperature_K": 300}, "method": {"name": "the phonons' Boltzmann equation with three-phonon, four-phonon and isotope scattering, and wave-like tunnelling between branches, on forces from r²SCAN", "program": "The DFT code, phono3py 4.13 and FourPhonon 1.3, with our own scripts for the force constants", "known_error": "In our test of r²SCAN near 300 K on 44 crystals that are bonded in three dimensions, it lay typically 13% above single crystals' measured values and 50% above polycrystals', and one in ten was off by a factor of 2."}, "notes": ["The crystal is taken as perfectly ordered, and any mixing of its elements on one kind of site, as in a solid solution, would usually lower the conductivity, and greatly if their masses differ widely.", "The conductivity is a mean over directions, for the perfect lattice as it is at 0 K, whether or not that survives to this temperature.", "The force constants were fitted to the forces in 206 randomly displaced supercells, with Born charges found by perturbation theory with r²SCAN.", "The strongest bonds set the cubic forces' share, which says little of a loosely held atom.", "The carriers' medians are weighted by the heat that each mode carries, and that of the free path needn't be the product of the other two. These medians follow whichever modes still carry the heat, so more scattering can raise them.", "Branches are counted from the lowest at each wavevector.", "The phonons' mesh has 1,650 wavevectors, and a listed mode's share of the heat is that of all its equivalent wavevectors together. The modes nearest Γ also stand for the longer waves that the mesh misses, so their shares, and those of the lowest frequencies, depend on the mesh.", "Tunnelling between branches is in the conductivity, and is left out of the shares of the heat and of the medians.", "The grains' walls are taken to scatter every phonon. The values by axis within one grain have the bulk crystal's tunnelling.", "An element's sites are numbered in the order in which the structure lists them.", "Wavevectors q are in the reciprocal axes of the conventional cell.", "The remaining notes are on the crystal's structure and ground state.", "The gap in r²SCAN is typically 20 to 30% too narrow, by our tests."], "values": {"conductivity_W_per_m_K": 13, "conductivity_by_axis_W_per_m_K": {"a": 9.1, "b": 17, "c": 13}, "principal_conductivities_W_per_m_K": [8.7, 14, 17], "isotopically_pure_conductivity_W_per_m_K": 13, "conductivity_in_100_nm_grains_W_per_m_K": 7.0, "conductivity_by_axis_within_one_100_nm_grain_W_per_m_K": {"a": 4.4, "b": 10, "c": 6.0}, "frequency_below_which_heat_is_carried_in_100_nm_grains_cm-1": {"50%": 112, "90%": 357}, "percent_of_heat_by_the_lowest_three_branches_in_100_nm_grains": 68, "lattice_thermal_diffusivity_mm2_per_s": 5.5, "isochoric_heat_capacity_MJ_per_m3_K": 2.39, "heat_carriers": {"median_free_path_nm": 78, "median_speed_km_per_s": 4.2, "median_lifetime_ps": 17, "percent_of_heat_capacity_that_carries_half_the_heat": 0.52}, "frequency_below_which_heat_is_carried_cm-1": {"50%": 70, "90%": 260}, "percent_of_heat_by_frequency_cm-1": {"0 to 50": 34, "50 to 100": 31, "100 to 150": 15, "150 to 200": 4, "200 to 250": 4, "250 to 300": 3, "300 to 350": 2, "350 to 400": 2, "over 400": 4}, "percent_of_heat_by_branch": {"1": 30, "2": 33, "3": 20, "4": 2, "5": 2, "6": 2, "7 to 21": 10}, "modes_that_carry_the_most_heat": [{"branch": 2, "at": "q = (1/5, 0, 0)", "equivalent_wavevectors": 2, "frequency_cm-1": 27, "speed_km_per_s": 4.6, "lifetime_ps": 310, "percent_of_heat": 5.0}, {"branch": 1, "at": "q = (0, 0, 1/11)", "equivalent_wavevectors": 2, "frequency_cm-1": 27, "speed_km_per_s": 4.7, "lifetime_ps": 260, "percent_of_heat": 4.3}, {"branch": 2, "at": "q = (0, 1/15, 0)", "equivalent_wavevectors": 2, "frequency_cm-1": 34, "speed_km_per_s": 5.0, "lifetime_ps": 160, "percent_of_heat": 3.6}, {"branch": 1, "at": "q = (1/5, 0, −1/11)", "equivalent_wavevectors": 2, "frequency_cm-1": 20, "speed_km_per_s": 2.6, "lifetime_ps": 480, "percent_of_heat": 2.6}, {"branch": 1, "at": "q = (0, 1/15, 1/11)", "equivalent_wavevectors": 4, "frequency_cm-1": 36, "speed_km_per_s": 4.5, "lifetime_ps": 91, "percent_of_heat": 2.5}, {"branch": 1, "at": "q = (0, 1/15, 0)", "equivalent_wavevectors": 2, "frequency_cm-1": 19, "speed_km_per_s": 3.0, "lifetime_ps": 320, "percent_of_heat": 2.5}, {"branch": 1, "at": "q = (1/5, 0, 0)", "equivalent_wavevectors": 2, "frequency_cm-1": 26, "speed_km_per_s": 4.3, "lifetime_ps": 140, "percent_of_heat": 2.0}, {"branch": 2, "at": "q = (0, 0, 1/11)", "equivalent_wavevectors": 2, "frequency_cm-1": 28, "speed_km_per_s": 4.6, "lifetime_ps": 120, "percent_of_heat": 1.8}], "heat_capacity_weighted_anharmonic_linewidth_percent_of_frequency": 2.1, "cubic_forces_at_classical_thermal_displacements_percent_of_harmonic": 15, "four_phonon_percent_of_heat_carrying_phonons_scattering": 10, "tunnelling_percent_of_conductivity": 3}, "structure": {"cell": {"a": 10.951, "b": 3.334, "c": 5.15, "beta": 106.15}, "sites": [["Mg", "4i", 0.3546, 0, 0.4812], ["Zr", "2a", 0, 0, 0], ["O", "4i", 0.1634, 0, 0.3231], ["O", "4i", 0.4485, 0, 0.2081]], "relaxed_in": "r²SCAN", "starting_structure": "a calculated one from the Alexandria database"}, "ground_state": {"method": "r²SCAN", "program": "dft", "energy_above_hull_meV_per_atom": 97, "magnetic_order": "none"}, "notes_on_the_results": {"notes": ["The direction of the lowest principal value lies 16° from a.", "The conductivity would be 12% higher without four-phonon scattering, and 1% lower in the relaxation-time approximation.", "Our own correction for the longest sound waves, which phono3py's mesh samples poorly, gives 16% of the conductivity.", "Tunnelling isn't calculated again for the mean values without four-phonon scattering, with one isotope of each element and in grains, but is held at 0.37 W/(m K).", "By the fitted force constants, the lowest optical mode at Γ is 159 cm⁻¹, moving the atoms mostly along b, with 53% of its kinetic energy on Zr, 26% on Mg and 21% on O (17% on O1); and the lowest mode of the waves that double the cell, at q = (1, 0, 1/2), is 67 cm⁻¹, with 55% of its kinetic energy on Zr, 24% on O (16% on O1) and 22% on Mg.", "A separate calculation of its harmonic spectrum, by frozen waves, found no imaginary mode at its own wavevectors."]}, "run_times": {"this_property": ["Drawing of randomly displaced supercells: 2 s on 4 vCPUs (AMD EPYC).", "r²SCAN single point, 210 runs: from 5 s (21 atoms, 2×2×2 k-mesh) to 30 s (35 atoms, 12 k-points) on 4 vCPUs (AMD EPYC), summing to 44 min.", "r²SCAN DFPT permittivity and Born charges with their ground state (7 atoms, 120 k-points, further k-points of its own for the field's response): 9 s on 16 vCPUs (AMD EPYC).", "phono3py and FourPhonon, phonon Boltzmann transport with three-phonon scattering and randomly sampled four-phonon processes, after a fit of force constants to given forces (7 atoms, 1,650 three-phonon q-points): 7.3 min on 16 vCPUs (AMD EPYC).", "Together these used 4.9 vCPU-hours."]}}